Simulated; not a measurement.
{"formula": "Re5Co2P12", "space_group": "Pnnm", "property": "Bader charges", "method": {"name": "r²SCAN, with Bader's analysis of the density", "program": "our DFT code", "known_error": "In our tests on over 100 crystals, our DFT code's and VASP's mean charges of an element differed by 0.01 e in the median, and by about 0.3 e at most, in perchlorates, where our DFT code's match a calculation with all the electrons."}, "notes": ["Sites are numbered by element in the order of the structure's list, and are given only where an element's atoms differ by 0.05 e or more.", "A Bader charge is not an oxidation state: in a salt it's usually smaller, and in an alloy it also counts how the atoms share the space.", "Our own script averages the atoms' charges, and gives any maximum of the density on a bond between two like atoms of a non-metal or metalloid to those atoms.", "Electrons between the atoms, as in an electride, count as an atom's unless the density has a maximum there.", "The values leave out spin–orbit coupling."], "structure": {"cell": {"a": 11.861, "b": 14.83, "c": 3.066}, "sites": [["Re", "2a", 0, 0, 0], ["Re", "4g", 0.181, 0.3993, 0], ["Re", "4g", 0.4232, 0.7586, 0], ["Co", "4g", 0.3677, 0.1554, 0], ["P", "4g", 0.078, 0.7609, 0], ["P", "4g", 0.1546, 0.9, 0], ["P", "4g", 0.2121, 0.5638, 0], ["P", "4g", 0.2238, 0.2428, 0], ["P", "4g", 0.4008, 0.5954, 0], ["P", "4g", 0.4727, 0.9258, 0]], "relaxed_in": "r²SCAN", "starting_structure": "a calculated one from the Materials Project"}, "values": {"mean_charges_e": {"Re": 0.52, "Co": 0.21, "P": -0.25}, "charges_of_unlike_sites_e": {"P1": -0.28, "P2": -0.21, "P3": -0.18, "P4": -0.26, "P5": -0.25, "P6": -0.32}, "mean_basin_volumes_Å3": {"Re": 14.4, "Co": 9.7, "P": 14.8}}, "ground_state": {"method": "r²SCAN", "program": "our DFT code", "energy_above_hull_meV_per_atom": 0, "magnetic_order": "none"}, "run_times": {"this_property": ["Our DFT code, r²SCAN single point with Bader charges (38 atoms, 192 k-points): 84 s on 16 vCPUs (Intel Xeon)."]}}